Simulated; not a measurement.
{"formula": "Y8NiSn2", "space_group": "C2/m", "property": "Mössbauer parameters", "of": {"nucleus": "119Sn"}, "method": {"name": "r²SCAN", "program": "dft", "known_error": "In our tests its isomer shifts missed 27 measured ones by 0.12 mm/s on average, and its splittings were typically a quarter off, and too large for tin(II)."}, "notes": ["The parameters are for atoms at rest. Velocities are for the γ ray of 23.87 keV. The splitting has the sign of eQVzz, for the excited level's tabulated quadrupole moment Q of −132 mb (Stone, IAEA, INDC(NDS)-0833, 2021).", "The isomer shift is against CaSnO₃ or SnO₂, from the density at the nucleus by a straight line that is fitted to the measured shifts of 27 sites. How well it ranks similar crystals hasn't been tested.", "Spin–orbit coupling is left out, which can move the gradients at and beside Sn. In our tests it moved some heavy elements' by next to nothing, and Bi's in Bi₂Se₃ by over half."], "structure": {"cell": {"a": 19.062, "b": 4.847, "c": 6.846, "beta": 101.66}, "sites": [["Y", "4i", 0.0923, 0, 0.4832], ["Y", "4i", 0.1421, 0, 0.0129], ["Y", "4i", 0.2811, 0, 0.6749], ["Y", "4i", 0.4872, 0, 0.2156], ["Ni", "2a", 0, 0, 0], ["Sn", "4i", 0.3194, 0, 0.2378]], "relaxed_in": "r²SCAN", "starting_structure": "a calculated one from the Alexandria database"}, "values": {"sites": {"Sn": {"isomer_shift_mm_per_s": 1.73, "quadrupole_splitting_mm_per_s": -0.85, "Vzz_1e21_V_per_m2": 10.2, "asymmetry": 0.2, "Vzz_axis": "at 73° to its shortest bond (to Y)"}}}, "ground_state": {"method": "r²SCAN", "program": "dft", "energy_above_hull_meV_per_atom": 113, "magnetic_order": "none"}, "notes_on_the_results": {"notes": ["By Löwdin's projections, Sn's valence shell holds 1.35 s and 3.32 p electrons, of which the p orbital along the axis of Vzz holds 1.06 electrons, and the two across it 1.13 each on average. These counts move charge from anions to cations, so they compare only between sites with like neighbours, and to about 0.03 electron. In our tests an imbalance of under 0.2 electron followed the gradient poorly. In a few test crystals an s electron was worth about +3.6 mm/s of shift, and a p electron −0.4."]}, "run_times": {"this_property": ["r²SCAN single point with electric field gradients, 2 runs (11 atoms): 18 s (280 k-points) and 37 s (756 k-points) on 16 vCPUs (Intel Xeon).", "r²SCAN single point (11 atoms, 280 k-points): 30 s on 16 vCPUs (Intel Xeon).", "Together these used 23 vCPU-minutes."]}}